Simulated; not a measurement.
{"formula": "TiGa2", "space_group": "I4_1/amd", "property": "orbital make-up of the electronic states", "method": {"name": "r²SCAN, with Löwdin's projections of the states", "program": "our DFT code", "known_error": "In our tests on 61 crystals, our DFT code and VASP agreed within 0.05 eV on a centre and 1 point on a share nine times in ten, but another choice of orbitals often changes a share by 10 to 60% of itself, and typically moves a centre by 0.1 eV, or by 0.3 for an early metal's d and 0.7 for a metal's p."}, "notes": ["Our DFT code projects the states on free atoms' orbitals, made orthogonal by Löwdin's method, and our own script averages over energy, so counts and shares are approximate.", "A shell's centre is the mean energy of the middle 80% of its filled states, over all its element's atoms, and its marks are the means around their 10% and 90% points. Its count includes its share of the bonds, so a formally empty shell has one too.", "Energies are from the Fermi level, and states are counted down to −17 eV. A shell may have gaps between its marks, so its centre is a mean and needn't be a level. Weight in a distant band can pull a mark far out, and the centre too.", "Densities of states are of both spins, and are converged to about 5%, except beside narrow peaks and in dips. Those at the Fermi level are averaged over about 0.1 eV, so beside a steep edge they take in its tail.", "The rest of the states lies in shells that aren't named, such as most elements' outer s, or in no orbital, as between the atoms. Most metals' empty p shells aren't projected on, so their neighbours' counts and shares take in part of that weight."], "structure": {"origin_choice": 2, "cell": {"a": 3.904, "c": 24.231}, "sites": [["Ti", "8e", 0, 0.25, 0.299], ["Ga", "8e", 0, 0.25, 0.1245], ["Ga", "8e", 0, 0.25, 0.7865]], "relaxed_in": "r²SCAN", "starting_structure": "a calculated one from the Materials Project"}, "values": {"filled_shells": {"Ti 3d": {"electrons_per_atom": 3.0, "centre_eV": -1.89, "lower_mark_eV": -5.3, "upper_mark_eV": -0.4}, "Ga 4s": {"electrons_per_atom": 1.0, "centre_eV": -6.93, "lower_mark_eV": -10.5, "upper_mark_eV": -2.8}, "Ga 4p": {"electrons_per_atom": 2.2, "centre_eV": -4.0, "lower_mark_eV": -8.9, "upper_mark_eV": -1.2}}, "states_at_the_fermi_level_per_eV_per_atom": 0.31, "mean_states_per_eV_per_atom_in_ranges_from_the_fermi_level": {"−1.5 to 0 eV": 0.47, "−0.3 to 0 eV": 0.34, "0 to 0.3 eV": 0.33, "0 to 1.5 eV": 0.68}, "shares_at_the_fermi_level_percent": {"Ti 3d": 73, "Ga 4p": 20, "Ga 4s": 4, "the rest": 3}, "states_at_the_fermi_level_per_eV_per_atom_of_its_element": {"Ti 3d": 0.68, "Ga 4s": 0.018, "Ga 4p": 0.093}}, "ground_state": {"method": "r²SCAN", "program": "our DFT code", "energy_above_hull_meV_per_atom": 0, "magnetic_order": "none"}, "notes_on_the_results": {"notes": ["Within 1.5 eV of the Fermi level the density of states, per eV and atom and averaged over about 0.1 eV, is highest (1.34) at the upper end of that range. Within 1.5 eV of the Fermi level it is lowest (0.29) at +0.75 eV."]}, "run_times": {"this_property": ["Our DFT code, r²SCAN single point with density of states (12 atoms, 9×9×9 k-mesh, 17×17×17 k-mesh for the density of states): 31 s on 16 vCPUs (AMD EPYC)."]}}